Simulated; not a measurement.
{"material": "amorphous Si₆₆Ba₃₄ oxide", "family": "silicate glasses and oxynitrides", "design": {"base": "Si", "second": "Ba", "second_percent": 34, "third": null, "third_percent": 0, "fourth": null, "fourth_percent": 0, "nitrogen": 0}, "nominal_atomic_percent": {"Ba": 12.78, "O": 62.41, "Si": 24.81}, "method": "One cell of this glass, which learned potentials quenched from the melt and DFT then relaxed. One cell's values scatter about the glass's. Springs kept the hot anions from pairing. So fast a quench leaves more disorder than a real glass has, and the composition may really crystallise or unmix. VASP then calculated the cells in r²SCAN+rVV10 at one k-point, without spin. A cell counts as relaxed if no force is over 0.15 eV/Å. A learned potential proposes how the ions follow a strain or a field, and directions in which it slides are pinned. That can leave one cell's modulus a fifth too high. The moduli are Voigt's averages, an upper bound. Neighbours are counted within 1.32 times the cation's usual distance to its three nearest anions, and their means are over the cations. The mean bond length averages each kind of bond's median. The formation energy is from the elements' crystals and molecules, whose runs had their own cutoff and k-meshes, with no correction. The electrons' responses are plain r²SCAN's. The spectrum is of independent electrons on a finer mesh, with the empty bands raised by HSE06's shift. Tauc's line is fitted where α is 30,000 to 200,000 per cm, and no gap is given where it ends well below the cells' lowest transitions. The index is at 633 nm, from ε∞ in a finite field, with that spectrum's dispersion.", "check_against_measurements": {"summary": "Against measurements on dense films and bulk glasses of oxides and oxynitrides, this method's mean error, and its root-mean-square error in a change, were: density 1% low and 5% (45 cases); Young's modulus 18% low and 21% (29 cases); index 1% high and 3% (34 cases); dielectric constant κ 3% low and 37% (76 cases); Tauc gap 13% low and 23% (31 cases, and 1 with no value). Over amorphous materials of all sorts, they were 1% high and 2% for 50 bond lengths, and 1% high and 13% for 53 coordination numbers. No formation energy or thermal conductivity was compared.", "properties": {"density": {"bar": "met", "least_change_taken_as_resolved": "12%"}, "Young's modulus": {"bar": "missed, with an error in a change of 21% (23% among films), against a bar of 11% and 64% for predicting no change", "least_change_taken_as_resolved": "26%"}, "refractive index": {"bar": "missed, with an error in a change of 4.1% among films, against a bar of 3.5% and 19% for predicting no change", "least_change_taken_as_resolved": "7%"}, "dielectric constant κ": {"bar": "missed, with an error in a change of 37% (45% among films), against a bar of 15% and 90% for predicting no change", "least_change_taken_as_resolved": "57%"}, "Tauc gap": {"bar": "missed, with an error in a change of 23%, against a bar of 9% and 39% for predicting no change", "least_change_taken_as_resolved": "26%"}, "mean bond length": {"bar": "missed, with an error in a change of 2.7% among films, against a bar of 2% and 22% for predicting no change", "least_change_taken_as_resolved": "4%"}, "mean coordination number": {"bar": "missed, with an error in a change of 13% (15% among films), against a bar of 10% and 69% for predicting no change", "least_change_taken_as_resolved": "17%"}}}, "atoms_in_the_cell": {"Ba": 13, "O": 63, "Si": 25}, "density_g_per_cm3": 3.618, "youngs_modulus_gpa": 50.45, "mean_coordination": 5.105, "mean_bond_length_angstrom": 2.17, "formation_energy_ev_per_atom": -3.124, "static_dielectric_constant": 8.133, "refractive_index": 1.611, "tauc_gap_ev": 6.283, "bulk_modulus_gpa": 30.659, "shear_modulus_gpa": 20.579, "electronic_dielectric_constant": 2.555, "hse06_gap_between_levels_at_gamma_ev": 5.615, "failures": [], "structure_from_the_learned_potential": {"cubic_cell_side_angstrom": 11.7, "positions_angstrom": {"Ba": [[9.984, 8.8, 11.277], [11.287, 5.439, 1.965], [4.6, 6.075, 3.412], [8.072, 0.858, 2.171], [1.464, 11.342, 10.784], [3.105, 9.121, 5.968], [7.704, 7.592, 6.368], [5.579, 3.704, 6.79], [9.89, 10.718, 7.263], [5.184, 1.502, 10.643], [7.655, 5.417, 9.976], [10.137, 1.95, 9.9], [2.71, 7.011, 10.723]], "O": [[4.994, 8.674, 2.556], [5.48, 1.32, 3.349], [10.9, 11.146, 3.972], [0.158, 5.952, 5.015], [10.428, 3.874, 5.855], [0.714, 2.913, 2.032], [8.295, 3.455, 4.377], [2.514, 3.852, 9.095], [0.157, 0.224, 6.033], [6.749, 5.534, 5.101], [0.856, 8.878, 11.506], [10.417, 1.732, 3.208], [2.729, 6.611, 5.028], [9.756, 1.422, 5.534], [3.731, 7.589, 8.437], [1.84, 4.738, 6.672], [6.695, 11.196, 9.065], [0.009, 4.083, 8.58], [3.274, 3.471, 11.577], [6.057, 6.152, 7.964], [7.48, 10.313, 6.639], [1.813, 4.322, 3.966], [5.599, 8.398, 5.04], [4.849, 10.855, 7.261], [0.144, 0.333, 8.62], [8.163, 2.998, 7.056], [5.062, 3.387, 1.772], [10.154, 2.177, 0.684], [3.633, 11.482, 9.608], [3.824, 10.925, 4.278], [11.607, 6.607, 9.329], [0.832, 1.866, 4.435], [9.636, 10.575, 1.637], [3.036, 2.181, 2.965], [4.716, 3.652, 4.401], [1.41, 7.075, 1.65], [5.762, 7.35, 10.207], [4.804, 9.092, 0.054], [0.205, 9.372, 2.349], [9.237, 10.968, 9.881], [7.636, 5.57, 2.626], [2.451, 11.621, 7.271], [9.33, 5.87, 4.575], [10.065, 4.714, 10.549], [11.207, 8.609, 7.594], [4.653, 11.18, 1.721], [0.189, 0.271, 1.624], [1.087, 2.179, 10.712], [7.302, 9.508, 11.0], [6.105, 8.766, 8.126], [4.212, 5.772, 0.812], [7.403, 0.491, 11.376], [2.667, 9.458, 1.502], [1.36, 2.271, 7.245], [7.498, 8.177, 3.21], [9.143, 7.542, 9.013], [6.919, 7.39, 0.763], [6.403, 10.625, 3.555], [4.52, 1.681, 8.031], [9.422, 7.147, 1.508], [1.01, 4.844, 10.934], [10.152, 6.209, 7.07], [5.776, 4.053, 11.042]], "Si": [[6.322, 10.334, 7.704], [5.292, 7.424, 8.585], [11.214, 1.787, 1.783], [1.621, 2.795, 3.412], [7.939, 7.105, 2.038], [1.25, 8.626, 1.359], [11.019, 10.734, 2.4], [4.243, 9.629, 1.483], [9.091, 2.894, 5.779], [4.571, 2.684, 3.173], [3.873, 0.225, 8.073], [10.476, 5.469, 5.684], [10.545, 7.341, 8.246], [1.964, 3.479, 10.632], [6.154, 9.01, 3.698], [4.954, 11.469, 3.363], [1.447, 3.726, 7.859], [6.21, 8.374, 11.372], [4.632, 4.296, 0.433], [11.131, 0.961, 4.643], [1.71, 5.433, 5.199], [7.708, 11.008, 10.349], [11.438, 5.078, 9.869], [7.922, 5.046, 4.175], [1.012, 0.691, 7.317]]}}, "structure_relaxed_by_dft": {"cubic_cell_side_angstrom": 11.706, "positions_angstrom": {"Ba": [[9.973, 8.815, 11.316], [11.308, 5.428, 1.937], [4.602, 6.06, 3.405], [8.054, 0.936, 2.159], [1.464, 11.328, 10.782], [3.124, 9.118, 5.985], [7.716, 7.582, 6.355], [5.572, 3.707, 6.825], [9.897, 10.724, 7.301], [5.122, 1.438, 10.732], [7.664, 5.433, 10.026], [10.153, 1.944, 9.935], [2.724, 7.02, 10.684]], "O": [[4.959, 8.68, 2.571], [5.474, 1.328, 3.322], [10.965, 11.122, 3.974], [0.139, 5.948, 4.975], [10.421, 3.878, 5.848], [0.702, 2.909, 2.039], [8.305, 3.445, 4.355], [2.502, 3.875, 9.095], [0.156, 0.224, 6.055], [6.728, 5.51, 5.093], [0.86, 8.854, 11.458], [10.422, 1.689, 3.209], [2.722, 6.617, 5.011], [9.764, 1.414, 5.53], [3.758, 7.579, 8.401], [1.795, 4.761, 6.672], [6.734, 11.206, 9.042], [11.699, 4.08, 8.601], [3.294, 3.51, 11.576], [6.103, 6.152, 7.972], [7.501, 10.302, 6.608], [1.811, 4.312, 3.972], [5.585, 8.401, 5.056], [4.874, 10.878, 7.249], [0.16, 0.345, 8.637], [8.149, 2.991, 7.039], [5.046, 3.438, 1.808], [10.142, 2.201, 0.702], [3.645, 11.388, 9.612], [3.812, 10.946, 4.271], [11.614, 6.606, 9.343], [0.833, 1.854, 4.44], [9.6, 10.636, 1.65], [3.029, 2.175, 2.948], [4.68, 3.635, 4.441], [1.426, 7.075, 1.628], [5.768, 7.366, 10.202], [4.795, 9.086, 0.064], [0.147, 9.362, 2.264], [9.259, 10.974, 9.917], [7.63, 5.559, 2.616], [2.472, 11.65, 7.278], [9.304, 5.874, 4.588], [10.073, 4.714, 10.589], [11.239, 8.623, 7.621], [4.64, 11.185, 1.711], [0.183, 0.267, 1.601], [1.119, 2.175, 10.736], [7.289, 9.536, 11.008], [6.126, 8.776, 8.12], [4.284, 5.807, 0.764], [7.4, 0.522, 11.366], [2.637, 9.487, 1.483], [1.353, 2.286, 7.242], [7.466, 8.161, 3.212], [9.152, 7.552, 9.022], [6.944, 7.4, 0.748], [6.391, 10.626, 3.545], [4.513, 1.679, 8.127], [9.437, 7.15, 1.54], [1.01, 4.845, 10.95], [10.185, 6.224, 7.067], [5.828, 3.982, 11.068]], "Si": [[6.346, 10.339, 7.685], [5.324, 7.428, 8.575], [11.214, 1.782, 1.783], [1.617, 2.787, 3.415], [7.939, 7.101, 2.041], [1.237, 8.621, 1.317], [11.006, 10.746, 2.387], [4.218, 9.63, 1.484], [9.091, 2.884, 5.766], [4.558, 2.692, 3.188], [3.891, 0.207, 8.099], [10.472, 5.476, 5.676], [10.56, 7.35, 8.257], [1.976, 3.492, 10.642], [6.132, 9.012, 3.706], [4.949, 11.481, 3.357], [1.428, 3.74, 7.862], [6.21, 8.384, 11.375], [4.67, 4.308, 0.426], [11.147, 0.938, 4.65], [1.694, 5.441, 5.187], [7.715, 11.028, 10.352], [11.439, 5.081, 9.89], [7.912, 5.037, 4.169], [1.025, 0.701, 7.327]]}}, "run_times": ["melt and quench on the learned potential PET-MAD-S 1.6, 6 runs (99 to 101 atoms): 3,402 to 7,316 s each on 4 vCPUs (AMD EPYC, Intel Xeon).", "r²SCAN+rVV10 relaxation in VASP, 6 runs (99 to 101 atoms): 375 to 1,752 s each on 16 vCPUs (AMD EPYC, Intel Xeon).", "r²SCAN response to a field in VASP, 4 runs (101 atoms): 921 to 1,876 s each on 16 vCPUs (AMD EPYC, Intel Xeon).", "r²SCAN+rVV10 force constants in VASP, 4 runs (101 atoms): 423 to 724 s each on 16 vCPUs (AMD EPYC, Intel Xeon).", "r²SCAN+rVV10 elastic constants in VASP, 6 runs (99 to 101 atoms): 765 to 1,608 s each on 16 vCPUs (AMD EPYC, Intel Xeon).", "HSE06 levels in VASP, 4 runs (101 atoms): 267 to 347 s each on 16 vCPUs (AMD EPYC, Intel Xeon).", "r²SCAN optical spectrum in VASP, 4 runs (101 atoms): 506 to 1,217 s each on 16 vCPUs (AMD EPYC, Intel Xeon)."]}